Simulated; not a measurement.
{"formula": "Mn2Te3", "space_group": "C2/m", "property": "electric field gradients and quadrupole couplings", "method": {"name": "r²SCAN+rVV10", "program": "dft", "known_error": "In our tests on 74 crystals, none a known magnet or with a U, 83 quadrupole couplings lay typically 10% from the measured ones, but small ones can be far off, and in four salts with nearly degenerate d orbitals Fe's Mössbauer splittings were mostly 1.6 to 3 times too large."}, "notes": ["The gradients are for atoms at rest. Vzz is the tensor's principal value of largest size. A coupling is the size of eQVzz/h, for the isotope's tabulated quadrupole moment Q (Stone, IAEA, INDC(NDS)-0833, 2021). A site's number counts its element's sites in the structure's order.", "Spin–orbit coupling is left out, which can move the gradients at and beside Te. In our tests it moved some heavy elements' by next to nothing, and Bi's in Bi₂Se₃ by over half.", "The gradients are those of the magnetic state, whose order, uneven filling of the orbitals or slight distortion can give a site a gradient or an asymmetry that the structure's symmetry forbids. Where it makes a site's atoms differ, the largest is given. An NQR line leaves out the hyperfine field of that order, which would split it.", "The remaining notes are on the crystal's structure and ground state.", "r²SCAN+rVV10 can give a metal moments that are too large, or that the real one lacks, and can choose the wrong order.", "r²SCAN's large moments on Mn made several metals' volumes over 5% too large in our tests."], "caution": "Some of these results are doubtful; see the notes after them.", "structure": {"cell": {"a": 6.841, "b": 11.9, "c": 6.913, "beta": 110.25}, "sites": [["Mn", "2a", 0, 0, 0], ["Mn", "2d", 0, 0.5, 0.5], ["Mn", "4g", 0, 0.341, 0], ["Te", "4i", 0.2492, 0, 0.74], ["Te", "8j", 0.2488, 0.3358, 0.7617]], "relaxed_in": "r²SCAN+rVV10", "starting_structure": "a calculated one from the Alexandria database"}, "values": {"sites": {"Mn1": {"Vzz_1e21_V_per_m2": 3.46, "asymmetry": 0.03, "Vzz_axis": "towards a neighbouring Te", "isotope": "55Mn", "quadrupole_coupling_size_MHz": 27.6, "highest_NQR_line_MHz": 8.28}, "Mn2": {"Vzz_1e21_V_per_m2": -0.68, "asymmetry": 0.7, "Vzz_axis": "at 13° to its shortest bond (to Te)", "isotope": "55Mn", "quadrupole_coupling_size_MHz": 5.45, "highest_NQR_line_MHz": 1.51}, "Mn3": {"Vzz_1e21_V_per_m2": -1.62, "asymmetry": 0.34, "Vzz_axis": "towards a neighbouring Te", "isotope": "55Mn", "quadrupole_coupling_size_MHz": 12.9, "highest_NQR_line_MHz": 3.79}, "Te1": {"Vzz_1e21_V_per_m2": 6.19, "asymmetry": 0.58}, "Te2": {"Vzz_1e21_V_per_m2": 7.94, "asymmetry": 0.69}}}, "ground_state": {"method": "r²SCAN+rVV10", "program": "dft", "energy_above_hull_meV_per_atom": 13, "magnetic_order": "ferromagnetic"}, "notes_on_the_results": {"notes": ["By Löwdin's projections, Mn1's d orbitals hold 5.42 electrons, and dxy + dx²−y² − (dxz + dyz)/2 − dz² is +0.03, with z along the axis of Vzz; Mn2's d orbitals hold 5.41 electrons, and dxy + dx²−y² − (dxz + dyz)/2 − dz² is 0.00, with z along the axis of Vzz; Mn3's d orbitals hold 5.43 electrons, and dxy + dx²−y² − (dxz + dyz)/2 − dz² is −0.01, with z along the axis of Vzz. These counts move charge from anions to cations, so they compare only between sites with like neighbours, and to about 0.03 electron. A positive imbalance makes Vzz more positive, but uneven p orbitals, which aren't counted, often outweigh it.", "At Te1 and Te2, a coarser mesh of k-points may change the gradient by up to a quarter, or by 0.04 × 10²¹ V/m² where it is small."]}, "run_times": {"this_property": ["r²SCAN+rVV10 single point with electric field gradients, 2 runs (10 atoms, spin-polarised): 2.2 min (1,617 k-points) and 2.4 min (768 k-points) on 16 vCPUs.", "r²SCAN+rVV10 single point (10 atoms, 360 k-points, spin-polarised): 44 s on 16 vCPUs (AMD EPYC).", "Together these used 85 vCPU-minutes."]}}